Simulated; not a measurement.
{"formula": "Bi2ThO4Se", "space_group": "P4/mmm", "property": "relaxed structure and formation energy", "method": {"name": "r²SCAN", "program": "our DFT code", "known_error": "On oxides and halides in our tests, it missed measured formation enthalpies by 0.07 eV per atom and volumes by 1% on average. Its competing phases and elements may have used any of our builds. Put on one zero, their energies agreed within 0.13 meV per atom in nine of ten, but about one magnetic run in fifty ended in another state."}, "notes": ["A learned potential took the relaxation's first steps, and DFT finished it. No distortion of lower symmetry was looked for, except any that an order of spins or orbitals brings, so the crystal may be unstable against one.", "The values with spin–orbit coupling rest on a further run, with no atom moved. All the others leave it out. In our tests on ThN and ThTe, the coupling raised the formation energy by 0.01 eV per atom in our DFT code, but by 0.06 and 0.03 in VASP.", "The hull is built from a list of measured and predicted phases of these elements, in the same method. Most of those were relaxed by a learned potential and then loosely by DFT, which in a few left the potential's cell as it was.", "In our tests the cohesive energies of Th to Cm missed by up to 1 eV per atom.", "Without spin–orbit coupling, which lowers free atoms of Tl, Pb, Bi and Po, the cohesive energy is too high.", "Our list of phases has no other structure of this formula, so none was compared.", "Thorium has no stable isotope, so this crystal is radioactive.", "Its two gaps alone don't show whether spin–orbit coupling has inverted the bands.", "With spin–orbit coupling a gap in r²SCAN is usually too narrow, unless the bands are inverted, so it needn't be nearer the real one than the gap without."], "caution": "Some of these results are doubtful; see the notes after them.", "values": {"formation_energy_eV_per_atom": -2.194, "energy_above_hull_meV_per_atom": 34, "cohesive_energy_eV_per_atom": 5.24, "band_gap_eV": 0.47, "gap_is_direct": false, "least_direct_gap_eV": 1.15, "density_g_per_cm3": 9.51, "volume_Å3_per_atom": 17.3, "magnetic_order": "none", "formation_energy_with_spin_orbit_eV_per_atom": -2.081, "band_gap_with_spin_orbit_eV": 0.2, "least_direct_gap_with_spin_orbit_eV": 0.71, "dimensions_of_bonding": 3, "is_polar": false, "nearest_neighbours_Å": {"Bi–O": 2.33, "Th–O": 2.41, "Bi–Se": 3.33}, "neighbours": {"Bi": "4 O at 2.33 Å and 4 Se at 3.33 Å", "Th": "8 O at 2.41 Å [ThO₈ cube]", "O": "2 Bi at 2.33 Å and 2 Th at 2.41 Å", "Se": "8 Bi at 3.33 Å"}, "shortest_distances_of_other_pairs_Å": {"Bi–Bi": 3.65, "Bi–Th": 3.84, "Th–Th": 3.93}, "lowest_mixture_of_other_formulas": [{"formula": "Bi2O2Se", "space_group": "I4/mmm", "share_of_atoms": 0.625, "formation_energy_eV_per_atom": -1.048, "structure_is_from": "the Materials Project"}, {"formula": "ThO2", "space_group": "Fm-3m", "share_of_atoms": 0.375, "formation_energy_eV_per_atom": -4.194, "structure_is_from": "the Materials Project"}], "energy_above_that_mixture_meV_per_atom": 34}, "structure": {"cell": {"a": 3.932, "c": 8.952}, "sites": [["Bi", "2g", 0, 0, 0.2961], ["Th", "1c", 0.5, 0.5, 0], ["O", "4i", 0, 0.5, 0.1563], ["Se", "1d", 0.5, 0.5, 0.5]], "relaxed_in": "r²SCAN", "before_relaxation": {"source": "a calculated one from the Alexandria database", "space_group": "P4/mmm", "cell": {"a": 3.957, "c": 9.013}, "sites": [["Bi", "2g", 0, 0, 0.2963], ["Th", "1c", 0.5, 0.5, 0], ["O", "4i", 0, 0.5, 0.1553], ["Se", "1d", 0.5, 0.5, 0.5]]}}, "notes_on_the_results": {"notes": ["With a gap as narrow as this crystal's, r²SCAN can put the wrong valley lowest, as it does in Ge.", "Through its 4 O and 4 Se, Bi shares faces with 5 Bi, edges with 4 Bi and 4 Th, and corners with 8 Bi. Through its 8 O, Th shares edges with 8 Bi and 4 Th.", "The formation energy is relative to rhombohedral Bi, fcc Th, O₂ molecules and trigonal Se.", "No moments survive from a start with parallel spins.", "The band gap is indirect, from X to Γ. The least direct gap lies at Γ.", "In r²SCAN, a gap as narrow as this crystal's is often half the real one, or less."]}, "run_times": {"relaxation_and_ground_state": ["The learned potential PET-MAD, first guess at the structure, which DFT may not use (8 atoms): 20 s on 4 vCPUs (Intel Xeon).", "Our DFT code, r²SCAN single point, 3 runs (8 atoms): from 9 s (100 k-points) to 15 s (512 k-points) on 4 vCPUs (Intel Xeon), summing to 35 s.", "Our DFT code, r²SCAN relaxation, 2 runs (8 atoms): 19 s (294 k-points, 4 steps) and 20 s (128 k-points, 7 steps) on 4 vCPUs (Intel Xeon).", "Our DFT code, r²SCAN single point with band energies, 2 runs (8 atoms, 192 k-points): 15 s (bands at 15 k-points) and 20 s (bands at 102 k-points) on 4 vCPUs (Intel Xeon).", "Our DFT code, r²SCAN+SOC single point with band energies (8 atoms, 100 k-points, bands at 11 k-points): 23 s on 4 vCPUs (Intel Xeon).", "Our DFT code, r²SCAN+SOC single point with band energies (8 atoms, 100 k-points, with a search for the band edges over many further k-points): 5 s on 16 vCPUs (Intel Xeon).", "Together these used 11 vCPU-minutes."]}}